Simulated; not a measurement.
{"step": "SiH2CH2CHCH2* → SiHCH2CHCH2* + H*", "face": "CoSi₂(111)", "about": "Part of a network of reactions for the thermal atomic layer deposition of CoSi2 on itself. The slab was cut from the crystal at rev-vdW-DF2's lattice (a = 5.349 Å), and is 10.7 Å thick, with its lowest 50% of atoms held and Si outermost. In rev-vdW-DF2 it had the lowest surface energy of 18 endings of 9 low-index faces that aren't polar, each in its smallest cell, at chemical potentials midway between those of the film's equilibria with its two neighbouring solids. In rev-vdW-DF2's tests of this slab with Cl, CO and an adatom, a finer k-mesh than the energies' moved an energy of adsorption by up to 0.02 eV (1.6%), a wider cell (where the site was the same) by 0.01 eV (1.2%), and more held layers by 0.09 eV (7.5%), where the percentages are of those energies' mean size.", "method": "Plane-wave PAW DFT in our DFT code. rev-vdW-DF2 made the structures and vibrations, from starts that learned potentials proposed, and r²SCAN+rVV10, optB88-vdW and RPBE are single points on those structures. optB88-vdW is close kin to rev-vdW-DF2, so their agreement shows little, and RPBE has no dispersion, so it binds large fragments too weakly. A star marks what is adsorbed. Each fragment is alone in its cell on a clean face, where a film that grows is crowded and rough. Energies are electronic, with no zero-point energy unless they say so. The slab is Co36Si72, with its lowest 54 atoms held, in a cell of 1.12 nm² by 27.5 Å, with a dipole correction. Its k-mesh is 2×2 shifted for structures and 3×3 shifted for energies, which are extrapolated from a Gaussian smearing of 0.2 eV. Each energy had a search for lower electronic states. rev-vdW-DF2's also tested for a magnet, and the other methods have spin only where it found one. Wavenumbers are with the slab held still, so by the reduced mass the stretch of a bond to one of its atoms is too low, by up to about half where that atom is much the lighter. Reactants and products are each at their lowest found, and apart, from runs that aren't among those timed here. Atoms count as bonded within 1.22 times the sum of their covalent radii plus 0.1 Å, and hollows of different stacking aren't told apart.", "search": "The learned potential PET-MAD began 18 scans and 40 guesses with the bonds half made, and refined the lowest, which it also tried at 24 other places. Another learned potential climbed from 32 copies of the lowest tops. DFT tried 4 of the lowest paths, and a lower one may exist. Moves between sites and conformers are taken to be faster than the step. One calculator jumped between all these structures, which is the likely cause of any warning on its trajectory's energy.", "known_errors": ["Against 15 barriers of small molecules on Ru, Rh, Ir and NiAl, derived from measurements (three are those of functionals that match molecular beams, one of them RPBE), the mean absolute error was 0.41 eV (46% of the mean size) in rev-vdW-DF2, 0.50 (55%) in r²SCAN+rVV10, 0.35 (39%) in optB88-vdW and 0.16 (18%) in RPBE. On average rev-vdW-DF2 put the 7 from the gas 0.56 eV (77%) too low, the 5 splittings on the surface 0.29 eV (31%) too low and the 3 recombinations 0.28 eV (22%) too high. In rev-vdW-DF2, 29 differences between them of over 0.2 eV (0.87 on average) were 58% off, and 86% had the right sign. So rev-vdW-DF2 missed our pass mark (0.2 eV and 25%, with differences under 50% off and 85% right in sign). RPBE met it. Trends between faces are barely tested. No measured case had a halogen, a precursor or a large ligand, or was on Mo or a silicide.", "A random 162 steps were searched again on PET-MAD alone, about three times as hard and from another seed. In rev-vdW-DF2 its top was over 0.1 eV lower (about 14% of a typical barrier) in 24, and that much higher in 11. Only 10 of the lower ones were converged saddles that lead to the products, and those were at most 0.5 eV lower.", "As a test of the program alone, VASP made r²SCAN+rVV10 single points on the same structures for 1099 steps of smaller fragments without spin. Its barriers differed from our DFT code's by a mean 0.004 eV (0.6% of their mean size), and by at most 0.03."], "outcome": "The top is a saddle that was converged on DFT's forces, with a negative curvature along its mode. DFT relaxations from its two sides gave the structures before and after it. Those could stop at 0.05 eV/Å, so either may be a shelf and no true minimum.", "top_above_the_reactants_eV": {"rev-vdW-DF2": 0.29, "r²SCAN+rVV10": 0.31, "optB88-vdW": 0.27, "RPBE": 0.27, "range": "0.04 eV, 14% of their mean size (0.04 eV without RPBE)"}, "reaction_energy_eV": {"rev-vdW-DF2": -0.22, "r²SCAN+rVV10": -0.3, "optB88-vdW": -0.21, "RPBE": -0.25, "range": "0.09 eV, 37% of their mean size (0.09 eV without RPBE)", "signs": "agree"}, "rates": {"about": "By transition-state theory, at kT/h over the highest in free energy of the top and the two sides, with no tunnelling, diffusion or count of equivalent paths. Where two fragments meet, a constant is per site, and is to be multiplied by both coverages. The adsorbate's atoms vibrate harmonically on a rigid slab, with imaginary modes and those under 50 cm⁻¹ raised to that, which understates the entropy of what is loosely bound.", "°C": [200, 300, 400], "forward": {"rev-vdW-DF2_zero_point_change_to_the_top_eV": -0.06, "rev-vdW-DF2_prefactor_over_the_top_at_300_°C_per_s": "5.2e+12", "log10_rate_constant_per_s": {"rev-vdW-DF2": [10.2, 10.7, 11.0], "r²SCAN+rVV10": [10.0, 10.5, 10.9], "optB88-vdW": [10.4, 10.9, 11.2], "RPBE": [10.4, 10.8, 11.1], "range": [0.4, 0.4, 0.3], "range_without_RPBE": [0.4, 0.4, 0.3]}}, "backward": {"rev-vdW-DF2_zero_point_change_to_the_top_eV": -0.01, "rev-vdW-DF2_prefactor_over_the_top_at_300_°C_per_s": "7.4e+12", "log10_rate_constant_per_s": {"rev-vdW-DF2": [7.5, 8.5, 9.1], "r²SCAN+rVV10": [6.4, 7.6, 8.4], "optB88-vdW": [7.8, 8.8, 9.4], "RPBE": [7.4, 8.4, 9.1], "range": [1.4, 1.2, 1.0], "range_without_RPBE": [1.4, 1.2, 1.0]}}}, "in_rev-vdW-DF2": {"apart": {"SiH2CH2CHCH2*": "C to 1 Co and 1 Si (×2); Si to 1 Co and 2 Si", "SiHCH2CHCH2*": "C to 1 Co and 1 Si; C to 1 Si; Si to 1 Co and 2 Si", "H*": "H to 1 Co and 1 Si"}, "along_the_path": {"before": {"eV_against_the_top_on_the_structures_mesh": -0.1, "parting_Si9–H10_Å": 1.68, "bonded": "C to 1 Co; C to 1 Si; Si to 1 Co and 2 Si; H to 1 Si"}, "top": {"eV_against_the_top_on_the_structures_mesh": 0.0, "parting_Si9–H10_Å": 2.19, "bonded": "C to 1 Co; C to 1 Si; Si to 1 Co and 2 Si; H to 1 Si"}, "after": {"eV_against_the_top_on_the_structures_mesh": -0.11, "parting_Si9–H10_Å": 2.89, "bonded": "C to 1 Co and 1 Si; C to 1 Si; Si to 1 Co and 2 Si; H to 1 Si"}}, "at_the_top": {"bonds_to_the_slab_Å": {"C1–Co(s)": [2.15], "C4–Si(s)": [1.91], "Si9–Co(s)": [2.22], "Si9–Si(s)": [2.59, 2.61], "H10–Si(s)": [1.56]}, "own_bonds_Å": {"C1–C4": 1.54, "C4–C6": 1.53, "C6–Si9": 1.9, "Si9–H11": 1.5}, "bader_charge_e": -1.06, "bader_charges_e": {"C1": -0.23, "C4": -0.57, "C6": -0.67, "Si9": 1.59}, "work_function_eV": {"clean": 5.15, "with_it": 4.49}, "d_band_centre_of_the_bonded_atoms_when_clean_eV": -1.26, "largest_move_of_a_slab_atom_Å": 0.19, "wavenumbers_cm-1": "195i 105 132 151 254 293 322 350 456 494 543 607 633 641 682 759 852 939 1022 1043 1067 1130 1185 1253 1368 1375 1767 2104 2878 2908 2952 2961 2994", "structure_Å": "C1 0.00 0.00 1.58; H2 -0.49 -0.78 2.18; H3 1.08 -0.02 1.79; C4 -0.52 1.42 1.87; H5 -1.55 1.38 2.26; C6 0.40 2.31 2.70; H7 -0.17 3.17 3.12; H8 0.85 1.78 3.55; Si9 1.75 3.06 1.59; H10 1.17 5.16 1.63; H11 2.88 3.65 2.38; Co(s) -0.46 -0.40 -0.49; Si(s) -0.56 1.87 0.01; Co(s) 1.41 2.92 -0.60; Si(s) 1.37 5.16 0.09; Si(s) 3.34 1.75 0.02"}}, "run_times": ["a search for a fragment's poses with the learned potential PET-MAD (119 atoms): 865 s on 16 vCPUs (AMD EPYC).", "a search for a step's saddles with the learned potential PET-MAD (119 atoms): 1,382 s on 16 vCPUs (AMD EPYC).", "rev-vdW-DF2 search for a saddle and its ends in our DFT code, with the learned potential PET-MAD choosing the steps, 2 runs (119 atoms): 388 to 895 s each on 16 vCPUs (AMD EPYC).", "rev-vdW-DF2 relaxation of a slab in our DFT code (108 atoms): 32 s on 16 vCPUs (AMD EPYC).", "rev-vdW-DF2 single point on a slab in our DFT code, with a search for lower electronic states, 3 runs (108 to 119 atoms): 19 to 362 s each on 16 vCPUs (AMD EPYC).", "r²SCAN+rVV10 single point on a slab in our DFT code, with a search for lower electronic states, 2 runs (108 to 119 atoms): 115 to 232 s each on 16 vCPUs (AMD EPYC).", "optB88-vdW single point on a slab in our DFT code, with a search for lower electronic states, 2 runs (108 to 119 atoms): 45 to 93 s each on 16 vCPUs (AMD EPYC).", "RPBE single point on a slab in our DFT code, with a search for lower electronic states, 2 runs (108 to 119 atoms): 34 to 61 s each on 16 vCPUs (AMD EPYC).", "searches for saddles and their ends with a learned potential, and not DFT (119 atoms): 25 s on one shared H100.", "rev-vdW-DF2 force constants of an adsorbate by finite differences in our DFT code, 2 runs (119 atoms): 690 to 790 s each on 16 vCPUs (AMD EPYC)."]}